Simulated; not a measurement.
{"formula": "Y3ONS2", "space_group": "C2/m", "property": "point defect", "of": {"defect": "F on O's site"}, "method": {"name": "r²SCAN supercell at one k-point, searched from several starting structures in PBEsol, relaxed in VASP, given its energies by single points in our DFT code, corrected for its size, and set against HSE06's band edges", "program": "VASP 6.6.1 for the supercells' structures, with our DFT code for their energies, our DFT code for the band edges and the permittivity, and pydefect 0.10.1 for the correction", "known_error": "Twenty donors' levels were 0.15 eV from measured ones on average, but the seven deeper than 0.1 eV were 0.4 off and the worst 1.4; formation energies were 0.5 eV off for Schottky and Frenkel pairs, nearly all in halides, and a like calculation of neutral oxygen vacancies was 0.8 eV off. All those tests but the oxygen vacancies' had VASP's energies for the supercells, and not our DFT code's. The cells weren't relaxed again in our DFT code, which would usually change the energies only slightly."}, "notes": ["Charges from +1 to −1 were calculated, in a supercell of 56 atoms whose images lie 9.5 Å apart. There, at one mean-value k-point, away from Γ, VASP relaxed ten defect structures with PBEsol, and then, with r²SCAN, the best at each charge that the defect held. A relaxation stops, often at its first step in the second functional, once it is predicted to gain under 4 meV more in the first or 8 meV in the second, and that gain is counted. One that runs out of steps may have up to 50 meV left. The size correction (after Kumagai and Oba) uses a static permittivity of 12.4 to 14.9 by axis.", "The remaining notes are on the crystal's structure and ground state.", "The gap in r²SCAN is typically 20 to 30% too narrow, by our tests."], "caution": "Some of these results are doubtful; see the notes after them.", "values": {"host_band_gap_eV": 3.24, "stable_charges": [1, 0], "further_charges_may_be_stable": true, "transition_levels": [{"charges": "+1/0", "above_valence_band_eV": 3.16, "below_conduction_band_eV": 0.07, "kind": "shallow donor"}], "formation_energy_with_fermi_level_at_valence_band_top_eV": {"+1": -2.79, "0": 0.38}, "formation_energy_with_fermi_level_in_mid_gap_eV": -1.17, "growth_for_these_energies": {"favours_the_defect": "most", "chemical_potentials_from_elements_at_0_K_eV": {"F": -5.51, "O": -5.79}, "in_equilibrium_with": ["the phases into which the crystal would decompose, in its place", "solid Y₄N₂S₃ from the Materials Project", "solid Y₂O₂S from the Materials Project", "solid YF₃ from the Materials Project", "solid YN from the Materials Project", "solid Y₅S₆ from Alexandria"]}}, "structure": {"cell": {"a": 15.134, "b": 3.825, "c": 9.522, "beta": 99.54}, "sites": [["Y", "4i", 0.0524, 0, 0.2625], ["Y", "4i", 0.1967, 0, 0.672], ["Y", "4i", 0.3895, 0, 0.0555], ["O", "4i", 0.4599, 0, 0.8613], ["N", "4i", 0.0951, 0, 0.8055], ["S", "4i", 0.2152, 0, 0.1519], ["S", "4i", 0.3648, 0, 0.5302]], "relaxed_in": "r²SCAN", "starting_structure": "a calculated one, made by putting other elements into a structure from the Materials Project or the Crystallography Open Database and relaxing it with the learned potential PET-OMat"}, "ground_state": {"method": "r²SCAN", "program": "our DFT code", "energy_above_hull_meV_per_atom": 7, "magnetic_order": "none"}, "notes_on_the_results": {"notes": ["Aligned by the mean electrostatic potential, HSE06's valence-band top lies 0.49 eV below r²SCAN's, and its conduction-band bottom 0.16 eV above r²SCAN's, whose gap is 2.59 eV with the supercell's settings. Unless it is said below, a deep level stays put while those edges move, so its depth changes by that edge's shift.", "The formation energies and levels are from single points in our DFT code with r²SCAN, at the same k-point, on the structures that VASP relaxed: the perfect cell's and the defect's at a charge of +1. The elements' energies are our DFT code's too, as the chemical potentials are. The structures, the spins, the orbitals that decide which states count and the band masses are VASP's. So are r²SCAN's own gap and band edges above.", "The level (+1/0) is shallow: no deeper state of its electron was found by a search that began in PBEsol, and a hydrogen-like model with a calculated band mass of 1.1 free-electron masses binds it by roughly 0.073 eV.", "At a charge of +1, it has 4 Y at 2.36 to 2.45 Å and 1 O at 2.66 Å, where O had 4 Y at 2.24 to 2.29 Å and 1 O at 2.72 Å.", "These energies put the crystal 7 meV per atom above its competing phases of other formulas, which is within the functional's error, so it is taken as level with them, which narrows the chemical potentials' range or fixes them.", "At a charge of −1 the extra electrons spread widely from each of the search's usual starting structures that settled in PBEsol, whose conduction band lies too low. So four distorted starting structures were relaxed again at a k-point where that band lies 0.36 eV higher. None gave a settled structure with those electrons localised in the gap. A DX centre isn't ruled out.", "F₂, N₂ and O₂ are taken as no richer than at 1000 K and 1 bar, and all else is at 0 K. With the Fermi level less than 2.79 eV above the valence-band top its energy is below zero, so it would form until it had pushed the Fermi level back.", "Only the nearest neighbours are listed, so longer bonds may be left out. HSE06 often makes so wide a gap too narrow, by a few tenths of an eV or, in the widest, by over 2 eV, so levels may lie further from one edge or both than is given, and one just inside the true gap may be missed. The edges' error also passes into the formation energies of charged states, and of those with a shallow or localised carrier."]}, "run_times": {"this_property": ["Our DFT code, r²SCAN single point (14 atoms, 36 k-points): 8 s on 4 vCPUs (AMD EPYC).", "Our DFT code, HSE06 single point with band energies (14 atoms, 36 k-points, bands at 3 k-points): 80 s on 16 vCPUs (AMD EPYC).", "Our DFT code, r²SCAN single point with band energies (14 atoms, 81 k-points, bands at 4 k-points): 13 s on 4 vCPUs (AMD EPYC).", "Our DFT code, r²SCAN DFPT Γ-point phonons, permittivity and Born charges with their ground state (14 atoms, 60 k-points, further k-points of its own for the field's response): 60 s on 16 vCPUs (AMD EPYC).", "pydefect, finite-size charge corrections, 9 runs: 2 to 3 s each on 4 vCPUs (AMD EPYC), summing to 22 s.", "Our DFT code, r²SCAN single point, 2 runs (56 atoms, 1 k-point): 33 s (charged cell) and 45 s on 4 vCPUs (Intel Xeon).", "Its runs, timed or not, include those on the perfect crystal, and any on an element, but not those behind its hull of competing phases."]}}